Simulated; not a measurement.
{"material": "amorphous Zn₆₃In₃₇ oxide", "family": "amorphous oxide semiconductors", "design": {"base": "In", "second": "Zn", "second_percent": 63, "third": null, "third_percent": 0, "fourth": null, "fourth_percent": 0}, "nominal_atomic_percent": {"In": 16.93, "O": 54.23, "Zn": 28.83}, "method": "One cell of this glass, which learned potentials quenched from the melt and DFT then relaxed. One cell's values scatter about the glass's. Springs kept the hot anions from pairing. So fast a quench leaves more disorder than a real glass has, and the composition may really crystallise or unmix. VASP then calculated the cells in r²SCAN+rVV10 at one k-point, without spin. A cell counts as relaxed if no force is over 0.15 eV/Å. A learned potential proposes how the ions follow a strain or a field, and directions in which it slides are pinned. That can leave one cell's modulus a fifth too high. The moduli are Voigt's averages, an upper bound. Neighbours are counted within 1.32 times the cation's usual distance to its three nearest anions, and their means are over the cations. The mean bond length averages each kind of bond's median. The formation energy is from the elements' crystals and molecules, whose runs had their own cutoff and k-meshes, with no correction. The electrons' responses are plain r²SCAN's. ε∞ is from our DFT code, by perturbation theory on a 3×3×3 mesh, with the cells as VASP had relaxed them. The ions' part of κ is VASP's, with Born charges from a finite field at one k-point. The spectrum is VASP's, of independent electrons on a 3×3×3 mesh, with the empty bands raised by HSE06's shift. Tauc's line is fitted where α is 30,000 to 200,000 per cm, and no gap is given where it ends well below the cells' lowest transitions. The index is at 633 nm, from our DFT code's ε∞, with that spectrum's dispersion.", "check_against_measurements": {"summary": "Against measurements on dense films and bulk glasses of oxides and oxynitrides, this method's mean error, and its root-mean-square error in a change, were: density 1% low and 5% (45 cases); Young's modulus 18% low and 21% (29 cases); index 1% high and 3% (34 cases); dielectric constant κ 3% low and 37% (76 cases); Tauc gap 13% low and 23% (31 cases, and 1 with no value). Over amorphous materials of all sorts, they were 1% high and 2% for 50 bond lengths, and 1% high and 13% for 53 coordination numbers. No formation energy or thermal conductivity was compared. Those cases had ε∞ from VASP's finite field at one k-point, so the index and κ with our DFT code's ε∞ haven't been compared with measurements.", "properties": {"density": {"bar": "met", "least_change_taken_as_resolved": "12%"}, "Young's modulus": {"bar": "missed, with an error in a change of 21% (23% among films), against a bar of 11% and 64% for predicting no change", "least_change_taken_as_resolved": "26%"}, "refractive index": {"bar": "missed, with an error in a change of 4.1% among films, against a bar of 3.5% and 19% for predicting no change", "least_change_taken_as_resolved": "7%"}, "dielectric constant κ": {"bar": "missed, with an error in a change of 37% (45% among films), against a bar of 15% and 90% for predicting no change", "least_change_taken_as_resolved": "57%"}, "mean bond length": {"bar": "missed, with an error in a change of 2.7% among films, against a bar of 2% and 22% for predicting no change", "least_change_taken_as_resolved": "4%"}, "mean coordination number": {"bar": "missed, with an error in a change of 13% (15% among films), against a bar of 10% and 69% for predicting no change", "least_change_taken_as_resolved": "17%"}}}, "atoms_in_the_cell": {"In": 16, "O": 52, "Zn": 28}, "density_g_per_cm3": 5.923, "youngs_modulus_gpa": 92.747, "mean_coordination": 4.5, "mean_bond_length_angstrom": 2.041, "formation_energy_ev_per_atom": -1.607, "static_dielectric_constant": 13.877, "refractive_index": 2.222, "bulk_modulus_gpa": 99.671, "shear_modulus_gpa": 34.481, "electronic_dielectric_constant": 4.43, "hse06_gap_between_levels_at_gamma_ev": 2.096, "failures": [], "structure_from_the_learned_potential": {"cubic_cell_side_angstrom": 10.82, "positions_angstrom": {"In": [[3.184, 1.694, 4.559], [8.76, 7.462, 9.071], [10.745, 2.53, 6.014], [4.888, 7.362, 9.66], [10.587, 8.896, 6.899], [3.9, 1.258, 9.729], [2.98, 5.406, 4.197], [10.667, 0.596, 9.34], [7.314, 10.345, 9.435], [8.808, 2.288, 1.043], [0.341, 5.999, 6.227], [9.976, 9.61, 1.319], [5.072, 9.897, 1.262], [3.281, 7.423, 6.849], [2.104, 0.624, 7.287], [6.599, 7.84, 6.862]], "O": [[0.665, 10.118, 10.811], [8.519, 9.005, 10.659], [4.996, 6.445, 7.534], [10.241, 9.159, 4.904], [0.962, 9.944, 8.19], [6.911, 2.152, 2.541], [9.97, 0.84, 1.881], [7.783, 6.263, 7.596], [6.379, 8.532, 8.874], [7.06, 8.057, 4.818], [4.375, 2.878, 8.284], [7.26, 3.495, 7.667], [2.206, 4.674, 9.221], [1.228, 3.533, 1.269], [2.38, 1.209, 2.629], [8.737, 1.038, 9.88], [9.709, 6.212, 4.635], [4.759, 8.823, 6.181], [5.48, 5.392, 10.001], [7.967, 0.285, 4.824], [1.488, 7.887, 5.904], [9.112, 4.166, 2.076], [0.154, 2.977, 4.083], [8.295, 6.245, 10.683], [6.775, 5.829, 2.269], [10.08, 1.026, 7.215], [3.649, 3.543, 3.716], [5.073, 1.368, 5.503], [10.682, 7.061, 8.094], [2.445, 5.398, 6.272], [4.127, 2.688, 0.397], [7.268, 4.675, 4.866], [4.199, 7.01, 3.826], [6.672, 0.523, 7.665], [10.164, 4.298, 6.863], [2.387, 10.738, 5.351], [5.345, 10.213, 3.226], [7.234, 3.203, 10.776], [5.87, 0.44, 10.727], [1.143, 5.928, 3.32], [0.94, 9.073, 2.591], [3.739, 10.628, 8.262], [2.881, 7.666, 9.036], [3.317, 10.238, 0.238], [8.637, 9.19, 7.648], [2.051, 2.486, 6.335], [1.676, 1.673, 9.236], [5.56, 7.921, 0.84], [9.927, 3.413, 10.178], [0.381, 6.413, 0.241], [3.511, 5.352, 1.323], [8.871, 8.303, 2.559]], "Zn": [[1.333, 9.519, 4.43], [2.195, 9.386, 9.661], [4.908, 6.421, 2.11], [0.574, 2.034, 2.469], [7.698, 6.393, 4.11], [5.831, 2.303, 7.112], [6.91, 5.011, 0.459], [7.628, 7.6, 1.175], [8.359, 2.922, 9.105], [8.312, 4.701, 6.435], [1.929, 10.455, 1.589], [2.878, 3.872, 7.523], [7.327, 3.93, 3.155], [3.817, 4.464, 10.349], [1.056, 3.345, 10.132], [6.168, 5.009, 8.203], [5.897, 2.177, 0.917], [1.289, 6.427, 9.381], [3.039, 3.15, 1.924], [5.041, 10.609, 6.79], [8.424, 9.396, 4.193], [10.645, 7.576, 3.497], [8.34, 0.253, 6.662], [5.173, 8.609, 4.268], [10.356, 4.687, 3.482], [6.383, 0.937, 4.016], [1.62, 5.642, 1.432], [9.803, 5.102, 0.418]]}}, "structure_relaxed_by_dft": {"cubic_cell_side_angstrom": 10.805, "positions_angstrom": {"In": [[3.185, 1.692, 4.551], [8.762, 7.441, 9.07], [10.738, 2.533, 6.016], [4.875, 7.344, 9.66], [10.568, 8.892, 6.887], [3.898, 1.242, 9.723], [2.967, 5.409, 4.196], [10.654, 0.608, 9.339], [7.308, 10.322, 9.416], [8.795, 2.273, 1.037], [0.348, 5.997, 6.215], [9.974, 9.576, 1.317], [5.074, 9.886, 1.252], [3.281, 7.415, 6.84], [2.106, 0.617, 7.275], [6.594, 7.833, 6.861]], "O": [[0.666, 10.097, 10.792], [8.518, 8.988, 10.647], [4.991, 6.431, 7.522], [10.224, 9.148, 4.89], [0.949, 9.942, 8.174], [6.914, 2.142, 2.524], [9.961, 0.823, 1.87], [7.778, 6.257, 7.596], [6.355, 8.522, 8.869], [7.052, 8.045, 4.82], [4.371, 2.889, 8.298], [7.259, 3.485, 7.642], [2.198, 4.675, 9.208], [1.21, 3.538, 1.274], [2.376, 1.214, 2.628], [8.719, 1.027, 9.879], [9.685, 6.195, 4.641], [4.754, 8.804, 6.17], [5.479, 5.384, 9.991], [7.958, 0.298, 4.815], [1.49, 7.885, 5.893], [9.097, 4.151, 2.067], [0.124, 2.966, 4.082], [8.286, 6.227, 10.672], [6.767, 5.817, 2.277], [10.043, 1.057, 7.235], [3.638, 3.545, 3.717], [5.067, 1.376, 5.498], [10.668, 7.056, 8.078], [2.442, 5.395, 6.263], [4.114, 2.674, 0.401], [7.241, 4.66, 4.87], [4.181, 7.011, 3.814], [6.657, 0.524, 7.659], [10.164, 4.302, 6.86], [2.383, 10.722, 5.337], [5.327, 10.213, 3.219], [7.231, 3.196, 10.748], [5.864, 0.442, 10.702], [1.129, 5.922, 3.316], [0.948, 9.042, 2.575], [3.743, 10.614, 8.243], [2.871, 7.651, 9.025], [3.321, 10.228, 0.233], [8.617, 9.183, 7.643], [2.053, 2.48, 6.322], [1.693, 1.665, 9.238], [5.558, 7.909, 0.848], [9.921, 3.389, 10.156], [0.364, 6.444, 0.246], [3.501, 5.353, 1.302], [8.856, 8.285, 2.56]], "Zn": [[1.341, 9.493, 4.411], [2.183, 9.364, 9.648], [4.899, 6.411, 2.102], [0.567, 2.025, 2.476], [7.685, 6.382, 4.098], [5.818, 2.297, 7.115], [6.901, 4.995, 0.467], [7.615, 7.582, 1.174], [8.353, 2.896, 9.073], [8.312, 4.705, 6.425], [1.928, 10.451, 1.578], [2.875, 3.873, 7.509], [7.328, 3.916, 3.158], [3.824, 4.436, 10.312], [1.064, 3.338, 10.117], [6.163, 4.993, 8.19], [5.888, 2.182, 0.906], [1.278, 6.421, 9.366], [3.027, 3.161, 1.92], [5.041, 10.59, 6.766], [8.406, 9.384, 4.191], [10.624, 7.555, 3.493], [8.324, 0.271, 6.656], [5.166, 8.604, 4.255], [10.332, 4.679, 3.471], [6.373, 0.951, 4.008], [1.608, 5.635, 1.421], [9.795, 5.09, 0.408]]}}, "run_times": ["melt and quench on the learned potential PET-MAD-S 1.6, 3 runs (96 to 103 atoms): 2,442 to 2,685 s each on 16 vCPUs (AMD EPYC, Intel Xeon).", "r²SCAN response to a field in our DFT code, 4 runs (96 to 103 atoms): 27 to 35 s each on one H100."]}